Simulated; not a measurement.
{"formula": "Rh4Pt5Zn", "space_group": "P4/mmm", "property": "magnetic ground state among collinear orders", "method": {"name": "r²SCAN", "program": "dft", "known_error": "On metals with no moment on V to Ni or in an f shell in our tests, it told rightly whether a magnet has a net moment or is an antiferromagnet in 4 of 7, gave moments to 7 of 18 that have no magnetic order, and made weak magnets' moments several times too large. Its competing phases and elements may have used any of our builds. Put on one zero, their energies agreed within 0.13 meV per atom in nine of ten, but about one magnetic run in fifty ended in another state."}, "notes": ["The moments are spins alone, and a site's is that within a sphere whose radius is about 0.4 of its atom's shortest bond.", "A label such as Rh1 counts that element's sites, in the structure's order.", "The values with spin–orbit coupling rest on a further run, with no atom moved and the spins started along c. All the others leave it out.", "The magnetic orders were compared without spin–orbit coupling, which is strong on Rh, and can change which is lowest.", "r²SCAN can give a metal moments that are too large, or that the real one lacks, and can choose the wrong order."], "caution": "Some of these results are doubtful; see the notes after them.", "structure": {"cell": {"a": 2.747, "c": 19.186}, "sites": [["Rh", "2g", 0, 0, 0.1008], ["Rh", "2g", 0, 0, 0.3012], ["Pt", "1c", 0.5, 0.5, 0], ["Pt", "2h", 0.5, 0.5, 0.2011], ["Pt", "2h", 0.5, 0.5, 0.4038], ["Zn", "1b", 0, 0, 0.5]], "relaxed_in": "r²SCAN", "starting_structure": "a calculated one from the Alexandria database"}, "values": {"magnetic_order": "antiferromagnetic", "kind_of_order_is_decided_in_this_method": true, "net_moment_μB_per_formula_unit": 0.0, "site_moments_μB": {"Rh1": [0.32, -0.32], "Rh2": [0.7, -0.7], "Pt2": [0.13, -0.13], "Pt3": [0.17, -0.17]}, "with_spin_orbit": {"sizes_of_spin_moments_μB": {"Rh": {"from": 0.17, "to": 0.58}, "Pt": {"from": 0.0, "to": 0.14}}}, "without_it_on_the_same_k_points": {"sizes_of_spin_moments_μB": {"Rh": {"from": 0.34, "to": 0.69}, "Pt": {"from": 0.0, "to": 0.18}}}, "list_of_orders": [{"order": "spins opposed in all of the Rh1–Rh2 pairs at 3.84 Å, none of the Rh1–Rh1 pairs at 3.89 Å, all of the Pt1–Rh2 pairs at 6.11 Å and all of the Rh2–Rh2 pairs at 7.63 Å (0.4 μB on Pt)", "energy_meV_per_magnetic_atom": -1.9}, {"order": "spins opposed in all of the Rh1–Rh2 pairs at 3.84 Å, none of the Rh1–Rh1 pairs at 3.89 Å and all of the Rh2–Rh2 pairs at 7.63 Å (0.4 to 0.7 μB on only 3/4 of the Rh)", "energy_meV_per_magnetic_atom": -1.0}, {"order": "the ground state's order (spins opposed in all of the Rh1–Rh2 pairs at 3.84 Å, 1/5 of the Rh1–Rh1 pairs at 3.89 Å and all of the Rh2–Rh2 pairs at 7.63 Å)", "energy_meV_per_magnetic_atom": -0.9}, {"order": "spins opposed in all of the Rh1–Rh2 pairs at 3.84 Å, none of the Rh1–Rh1 pairs at 3.89 Å, all of the Pt1–Rh2 pairs at 6.11 Å and none of the Rh2–Rh2 pairs at 7.63 Å (0.6 μB on Rh and 0.4 μB on Pt)", "energy_meV_per_magnetic_atom": 0}]}, "ground_state": {"method": "r²SCAN", "program": "dft", "energy_above_hull_meV_per_atom": 32}, "notes_on_the_results": {"notes": ["By their coarse meshes of k-points, the list's energies can be several meV off.", "Spins are parallel out to 6.14 Å, and opposed in all of the Rh2–Rh2 pairs at 7.63 Å and in none at 7.77 Å. That leaves out the Rh atoms with smaller moments. The spins form alternating (001) layers, 7.6 to 11.6 Å apart.", "This is the lowest state found from 30 collinear starts. The list's distances and energies, per magnetic atom, are from rougher runs with fewer k-points, on the structure relaxed from parallel spins. With the two compared states relaxed and with the full k-points, this state lies 2.7 meV per magnetic atom below the state that parallel spins led to. The order that is lowest in the list ends 0.4 meV per magnetic atom above this one. Some spins of a parallel start turned over by themselves, so there is no relaxed parallel state to compare with. The list leaves out the state without moments, which lies at +19.0. The atoms that count as magnetic here are half of the Rh."]}}